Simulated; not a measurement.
{"formula": "LaNbO4", "space_group": "C2/c", "property": "point defect", "of": {"defect": "Mg on La's site"}, "method": {"name": "r²SCAN supercell at one k-point, searched from several starting structures in PBEsol, corrected for its size, and set against HSE06's band edges", "program": "VASP 6.6.1, with our DFT code for the band edges and the permittivity, and pydefect 0.10.1 for the correction", "known_error": "Twenty-four acceptors' levels were 0.26 eV from measured ones on average, and mostly too deep; formation energies were 0.5 eV off for Schottky and Frenkel pairs, nearly all in halides, and a like calculation of neutral oxygen vacancies was 0.8 eV off."}, "notes": ["Charges from +3 to −1 were calculated, in a supercell of 60 atoms whose images lie 10.3 Å apart. There, at one mean-value k-point, away from Γ, VASP relaxed 16 defect structures with PBEsol, and then, with r²SCAN, the best at each charge that the defect held. A relaxation stops, often at its first step in the second functional, once it is predicted to gain under 4 meV more in the first or 8 meV in the second, and that gain is counted. One that runs out of steps may have up to 50 meV left. The size correction (after Kumagai and Oba) uses a static permittivity of 14 to 41 by axis.", "The remaining notes are on the crystal's structure and ground state.", "In a wide-gap oxide of Ti, V, Nb, Ta, Mo or W, the gap in r²SCAN is typically 0 to 15% below the measured edge of absorption, by our tests."], "caution": "Some of these results are doubtful; see the notes after them.", "structure": {"cell": {"a": 7.401, "b": 11.563, "c": 5.241, "beta": 131.53}, "sites": [["La", "4e", 0, 0.1287, 0.25], ["Nb", "4e", 0, 0.6069, 0.25], ["O", "8f", 0.1497, 0.2949, 0.6602], ["O", "8f", 0.2386, 0.4665, 0.179]], "relaxed_in": "r²SCAN", "starting_structure": "a measured one from the Crystallography Open Database"}, "values": {"host_band_gap_eV": 5.37, "stable_charges": null, "transition_levels": [{"charges": "+3/+2", "above_valence_band_eV": 0.45, "below_conduction_band_eV": 4.92}, {"charges": "+2/+1", "above_valence_band_eV": null, "below_conduction_band_eV": null}, {"charges": "+1/-1", "above_valence_band_eV": null, "below_conduction_band_eV": null}], "formation_energy_with_fermi_level_at_valence_band_top_eV": {"+3": -0.29, "+2": 0.16, "+1": null, "-1": 3.92}, "formation_energy_with_fermi_level_in_mid_gap_eV": 1.23, "growth_for_these_energies": {"favours_the_defect": "most", "chemical_potentials_from_elements_at_0_K_eV": {"Mg": -4.93, "La": -8.44}, "in_equilibrium_with": ["O₂ gas at 1000 K and 1 bar", "solid Mg₄Nb₂O₉ from the Materials Project", "solid MgNb₂O₆ from the Materials Project"]}, "unpaired_electrons": {"+3": 0, "+2": 1, "+1": 0, "-1": 0}}, "ground_state": {"method": "r²SCAN", "program": "our DFT code", "energy_above_hull_meV_per_atom": 0, "magnetic_order": "none"}, "notes_on_the_results": {"notes": ["Aligned by the mean electrostatic potential, HSE06's valence-band top lies 0.69 eV below r²SCAN's, and its conduction-band bottom 0.39 eV above r²SCAN's, whose gap is 4.29 eV with the supercell's settings. Unless it is said below, a deep level stays put while those edges move, so its depth changes by that edge's shift.", "At a charge of −1, it has 5 O at 2.09 to 2.67 Å, where La had 8 O at 2.47 to 2.54 Å (of which 3 O are now 2.76 to 3.07 Å away), and lies 0.5 Å off the site. At a charge of +2, with one unpaired electron and 90% of the atoms' spin on two O, it has 6 O at 2.04 to 2.62 Å, where La had 8 O at 2.47 to 2.54 Å (of which 2 O are now 2.80 to 3.06 Å away), and lies 0.6 Å off the site, and one O atom has moved 1.4 Å towards the defect's site. At a charge of +3, it has 6 O at 2.01 to 2.52 Å, where La had 8 O at 2.47 to 2.54 Å (of which 2 O are now 2.76 to 2.91 Å away), and lies 0.6 Å off the site, and one O atom has moved 1.8 Å off its site.", "At a charge of +1 it or the atoms near it can rearrange, but the best such structure that was found misses being stable by 0.52 eV where it comes nearest: it has 6 O at 2.13 to 2.43 Å, where La had 8 O at 2.47 to 2.54 Å (of which 2 O are now 2.69 to 3.09 Å away), and lies 0.5 Å off the site, and one O atom has moved 1.2 Å off its site.", "The following capture's numbers are only for information, and aren't settled, since one of its two states is never stable. At a charge of 0 the defect can capture an electron from the conduction-band bottom, which frees 4.51 eV. The atoms then move, by 3.3 amu^½ Å in mass-weighted distance, and give 1.17 eV to phonons, so the emission peaks at 3.34 eV. Of that relaxation, 0.34 eV is the correction for the cell's size, mostly for the ions' polarisation beyond it. The motion and its forces are only those within the cell. By the forces that set off that motion, the phonons' mean energy is 58 meV, and so the Huang–Rhys factor is 20. That makes the band 0.61 eV wide at half its height in the cold, and 0.68 eV at 300 K. The two states' parabolas cross 2.4 eV up, which is the classical barrier to capture without light. Any error in HSE06's gap passes into these energies. This capture is at the level (0/−1), 0.86 eV above the valence-band top and 4.51 eV below the conduction-band bottom. That isn't among the levels above, since the state at a charge of 0 misses being stable by 0.39 eV where it comes nearest. In that state the hole traps itself. 63% of its orbital is on one O, with 16% on another O nearby. The first O's 2 bonds to Nb, of 1.90 to 2.69 Å, lengthen by between 0.20 and 0.25 Å, and its bond to La, of 2.50 Å, lengthens by 0.15 Å. The O moves 0.36 Å relative to those neighbours.", "The closed shell at a charge of +1 came out unstable beside a stable open one, from whose structure it wasn't started. So a lower form or spin of it may have been missed, and its energy and levels aren't settled.", "These numbers aren't settled, and are only for information. The charges that came out stable are +3, +2 and −1. With the Fermi level at the valence-band top, the formation energy came out at 1.93 eV at a charge of +1. Counted from the valence-band top, the runs put the level (+2/−1) at 1.25 eV.", "With the Fermi level at the valence-band top, the formation energy is 3.06 eV at a charge of 0. By these runs that charge is never stable.", "O₂ is taken as no richer than at 1000 K and 1 bar, and all else is at 0 K. With the Fermi level less than 0.10 eV above the valence-band top, or less than 1.45 eV below the conduction-band bottom, its energy is below zero, so it would form until it had pushed the Fermi level back.", "The level (+3/+2) lies inside r²SCAN's own valence band, and would leave the gap if it moved with that edge to HSE06's. By this method, the last hole at a charge of +3 is bound hardly more deeply, if at all, than one that traps itself in the perfect crystal, which gains 0.47 eV with its self-interaction avoided. So it may belong or pass to the host, and that charge may not be stable. Places off the site weren't searched at a charge of −1, and so small an ion may lie lower at one. This Mg has no valence electron left to give once the defect's charge is −1, so at +3 the further holes are on the host's atoms, some of which may have formed a new bond. Only the nearest neighbours are listed, so longer bonds may be left out. In such a compound of Nb, HSE06's gap may be too wide as well as too narrow, and the levels' depths err with it. The edges' error also passes into the formation energies of charged states, and of those with a shallow or localised carrier."]}, "run_times": {"this_property": ["Our DFT code, r²SCAN single point (12 atoms, 60 k-points): 9 s on 4 vCPUs (AMD EPYC).", "Our DFT code, HSE06 single point with band energies (12 atoms, 32 k-points, bands at 6 k-points): 83 s on 16 vCPUs (AMD EPYC).", "Our DFT code, r²SCAN single point with band energies (12 atoms, 128 k-points, bands at 4 k-points): 12 s on 4 vCPUs (AMD EPYC).", "Our DFT code, r²SCAN DFPT Γ-point phonons, permittivity and Born charges with their ground state (12 atoms, 60 k-points, further k-points of its own for the field's response): 13 s on 16 vCPUs (AMD EPYC).", "Our DFT code, r²SCAN DFPT Γ-point phonons with their ground state (12 atoms, 224 k-points): 48 s on 16 vCPUs (Intel Xeon).", "pydefect, finite-size charge corrections, 26 runs: 1 to 3 s each on 4 vCPUs, summing to 55 s.", "Its runs, timed or not, include those on the perfect crystal, and any on an element, but not those behind its hull of competing phases."]}}